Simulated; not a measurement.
{"conductor": "Al (fcc)", "space_group": "Fm-3m (225)", "shape": "a free-standing wire along [111]", "atoms_in_the_bare_cut's_repeat": "Al85", "nominal_diameter_nm_at_r²SCAN's_lattice": 1.58, "series": ["The wires of Al (fcc) along [111]"], "about": "The ballistic conductance counts the channels that are open along the current, with the atoms at rest. It's the most that this perfect periodic structure could pass, with ideal contacts, and isn't a resistivity: a real line conducts far less once it's longer than a mean free path, and roughness can scatter its surface's states most.", "method": "Plane-wave PAW DFT in VASP, in r²SCAN, PBEsol and RPBE, at 450 eV, with the datasets Al, about 11 Å of vacuum and no dipole correction. The structure is r²SCAN's, and in PBEsol and RPBE it's scaled evenly to that method's own bulk volume, without being relaxed again. The self-consistent run, which gives the work function, has a Gaussian smearing of 0.06 eV, and k-points that span 60 Å or more. In its fixed potential we took the bands and their slopes at 30 k-points in r²SCAN, on a mesh that is 3 times as fine near the Fermi level. Our own script then continued each level linearly across its cell of that mesh, found the chemical potential at 300 K, and averaged the number of open channels over the electrons' energies. The bulk's values are calculated likewise, along the same direction. The nominal diameter and cross-section are those of a cylinder that holds the conductor's atoms at the bulk's mean volume for an atom. The excess energy is at 0 K, over as much of the bulk crystal as its atoms make. 1 fΩ m² is 10⁻¹⁵ Ω m², and one quantum is 77.5 µS.", "structure_found_by": "Of the round cuts of about this diameter through the crystal, we took the one that breaks the fewest bonds for its girth, by a count of bonds and not by DFT. It keeps r²SCAN's bulk lattice along its axis, in the shortest repeat. PBEsol relaxed all its atoms, both as cut and from a shaken start with no symmetry. The shaken one ended no lower, to within 20 meV, so r²SCAN then relaxed the other. Longer repeats and other packings weren't searched, so it needn't be the lowest form, and a real wire might reconstruct or break up. r²SCAN's relaxation has 0.1 eV of smearing, and k-points that span 40 Å or more. With those it also tried a start with parallel moments and one with mixed signs. No moment of 0.1 μB stayed that lowers the cell by 3 meV, so the final runs start with no spin.", "tests": "Our sums gave free electrons' exact conductance within 1% in one, two and three dimensions, but they can miscount at a node or a small gap, usually upwards, unless the mesh there is very fine. Several metals' bulk conductances are within about 1% of those that a second code, our DFT code, gave by another method, and CoSi's and CuAl2's within 3%. A finer mesh moved most tested bulks' by at most about 1%. In six wires, of Cu, Ru, Mo, NiAl, CoSi and NbAs, a cutoff of 600 eV, 5 Å more vacuum or denser k-points in the self-consistent run moved r²SCAN's conductance by at most 1.3%, its excess energy by 0.2% and its work function by 0.09 eV (2%). Two other settings matter more. ", "lab_check": "The conductance hasn't been checked against measurements. The work functions missed our check, on 24 clean faces of ten elements, in films of 1.5 nm or more, against Derry, Kern and Worth's recommended values (as arXiv:1902.07811 quotes them). On average r²SCAN's were 0.28 eV (5.9%) off, PBEsol's 0.20 eV (4.2%) and RPBE's 0.41 eV (8.7%), mostly too low, where our mark was 5%. Their changes between faces were 38 to 43% off, against a mark of 35%, though about 89% had the right sign.", "results": {"r²SCAN": {"ballistic_conductance_along": {"[111]": {"in_quanta_of_2e2_over_h": 17.3, "per_area_of_the_cross_section_per_fOhm_m2": 0.686, "the_bulk's_per_fOhm_m2": 1.41, "over_the_bulk's": 0.488, "quanta_with_the_chemical_potential_shifted_by_eV": {"-0.2": 22.2, "-0.1": 21.0, "+0.1": 16.1, "+0.2": 18.1}, "conductivity_over_the_bulk's_if_all_states_had_one_lifetime": 0.284}}, "density_of_states_at_the_chemical_potential_per_eV_and_atom_of_the_conductor": 0.418, "the_bulk's_density_of_states": 0.375, "work_function_eV": 4.03, "excess_energy_eV_per_atom": 0.29, "excess_energy_per_nominal_surface_J_m2": 1.16}, "PBEsol": {"lengths_scaled_by": 1.0072, "ballistic_conductance_along": {"[111]": {"in_quanta_of_2e2_over_h": 21.0, "per_area_of_the_cross_section_per_fOhm_m2": 0.821, "the_bulk's_per_fOhm_m2": 1.48, "over_the_bulk's": 0.556, "quanta_with_the_chemical_potential_shifted_by_eV": {"-0.2": 21.9, "-0.1": 22.2, "+0.1": 19.2, "+0.2": 19.9}, "conductivity_over_the_bulk's_if_all_states_had_one_lifetime": 0.321}}, "density_of_states_at_the_chemical_potential_per_eV_and_atom_of_the_conductor": 0.475, "the_bulk's_density_of_states": 0.405, "work_function_eV": 4.02, "excess_energy_eV_per_atom": 0.303, "excess_energy_per_nominal_surface_J_m2": 1.19}, "RPBE": {"lengths_scaled_by": 1.0187, "ballistic_conductance_along": {"[111]": {"in_quanta_of_2e2_over_h": 21.4, "per_area_of_the_cross_section_per_fOhm_m2": 0.819, "the_bulk's_per_fOhm_m2": 1.46, "over_the_bulk's": 0.561, "quanta_with_the_chemical_potential_shifted_by_eV": {"-0.2": 21.1, "-0.1": 22.6, "+0.1": 19.7, "+0.2": 19.6}, "conductivity_over_the_bulk's_if_all_states_had_one_lifetime": 0.331}}, "density_of_states_at_the_chemical_potential_per_eV_and_atom_of_the_conductor": 0.474, "the_bulk's_density_of_states": 0.411, "work_function_eV": 3.94, "excess_energy_eV_per_atom": 0.241, "excess_energy_per_nominal_surface_J_m2": 0.92}}, "agreement_on_the_conductance_per_area": {"[111]": {"range_across_methods_as_percent_of_their_mean": 17, "it_is": "below the bulk's in every method"}}, "inside_the_wire": {"about": "In r²SCAN. The shares of the conductance along [111] weigh each state by its projections on the atoms' spheres, which favour d orbitals.", "a_bond_joins_atoms_of_the_ideal_cut_within_A": 3.38, "percent_of_the_bulk's_bonds_lost": 18, "mean_change_in_a_bond's_length_percent": -0.7, "widest_distance_across_between_nuclei_A": 14.7, "percent_of_atoms_that_lost_a_bond": 56, "percent_of_the_conductance_on_those": 63}, "structure_in_r²SCAN": {"repeat_A": [[6.908, 0.0, 0.0]], "currents'_directions": {"[111]": [1.0, 0.0, 0.0]}, "atoms_A": [["Al", 0.0, 6.475, 11.215], ["Al", 4.605, 7.286, 12.621], ["Al", 2.303, 8.098, 11.215], ["Al", 2.303, 5.664, 9.809], ["Al", 4.605, 4.852, 11.215], ["Al", 2.303, 5.663, 12.621], ["Al", 4.605, 7.287, 9.809], ["Al", 0.0, 8.937, 12.636], ["Al", 0.0, 4.013, 9.794], ["Al", 0.0, 8.937, 9.794], ["Al", 0.0, 6.475, 8.372], ["Al", 0.0, 6.475, 14.058], ["Al", 0.0, 4.013, 12.636], ["Al", 4.606, 9.792, 11.215], ["Al", 4.606, 4.816, 8.342], ["Al", 2.302, 8.134, 14.088], ["Al", 2.302, 3.158, 11.215], ["Al", 4.606, 4.816, 14.088], ["Al", 2.302, 8.134, 8.342], ["Al", 2.313, 10.497, 9.776], ["Al", 2.313, 5.71, 7.013], ["Al", 2.313, 10.497, 12.654], ["Al", 2.313, 3.218, 8.452], ["Al", 4.595, 9.732, 13.978], ["Al", 4.595, 7.24, 15.417], ["Al", 2.313, 3.218, 13.978], ["Al", 4.595, 9.732, 8.452], ["Al", 4.595, 7.24, 7.013], ["Al", 4.595, 2.453, 9.776], ["Al", 4.595, 2.453, 12.654], ["Al", 2.313, 5.71, 15.418], ["Al", 0.038, 11.284, 11.215], ["Al", 0.038, 4.07, 7.05], ["Al", -0.038, 8.88, 15.38], ["Al", -0.038, 1.666, 11.215], ["Al", -0.038, 8.88, 7.05], ["Al", 0.038, 4.07, 15.38], ["Al", 0.0, 11.399, 14.058], ["Al", 0.0, 1.551, 8.372], ["Al", 0.0, 11.399, 8.372], ["Al", 0.0, 6.475, 5.529], ["Al", 0.0, 6.475, 16.901], ["Al", 0.0, 1.551, 14.058], ["Al", 4.692, 12.281, 9.804], ["Al", 4.692, 4.794, 5.481], ["Al", 4.692, 12.281, 12.626], ["Al", 4.692, 2.35, 6.892], ["Al", 2.216, 10.6, 15.538], ["Al", 2.216, 0.669, 9.804], ["Al", 2.216, 8.156, 16.949], ["Al", 2.216, 0.669, 12.626], ["Al", 2.216, 10.6, 6.892], ["Al", 2.216, 8.156, 5.481], ["Al", 4.692, 4.794, 16.949], ["Al", 4.692, 2.35, 15.538], ["Al", 2.44, 12.858, 11.215], ["Al", 2.44, 3.284, 5.688], ["Al", 4.468, 9.666, 16.742], ["Al", 4.468, 0.092, 11.215], ["Al", 2.44, 3.284, 16.742], ["Al", 4.468, 9.666, 5.688], ["Al", 4.554, 12.083, 7.036], ["Al", 2.354, 5.659, 4.269], ["Al", 4.554, 12.083, 15.395], ["Al", 4.554, 7.291, 18.161], ["Al", 4.554, 7.291, 4.269], ["Al", 2.354, 12.899, 8.448], ["Al", 2.354, 12.899, 13.982], ["Al", 2.354, 0.867, 7.035], ["Al", 4.554, 0.051, 8.448], ["Al", 4.554, 0.051, 13.982], ["Al", 2.354, 5.659, 18.161], ["Al", 2.354, 0.867, 15.395], ["Al", -0.166, 8.918, 4.307], ["Al", 0.165, 13.679, 9.876], ["Al", 0.165, 4.033, 4.307], ["Al", 0.165, 13.679, 12.554], ["Al", 0.165, 1.714, 5.646], ["Al", -0.165, 11.236, 16.784], ["Al", -0.165, -0.729, 9.876], ["Al", -0.165, 8.917, 18.123], ["Al", -0.165, -0.729, 12.554], ["Al", 0.166, 4.032, 18.123], ["Al", -0.166, 11.236, 5.646], ["Al", 0.166, 1.714, 16.784]]}, "run_times": ["r²SCAN relaxation of a bulk crystal, in VASP, 2 runs (1 atoms): 12 to 28 s each on 16 vCPUs (AMD EPYC).", "r²SCAN bands of a bulk crystal, in VASP (1 atoms): 173 s on 16 vCPUs (AMD EPYC).", "PBEsol relaxation of a bulk crystal, in VASP, 2 runs (1 atoms): 6 to 7 s each on 16 vCPUs (AMD EPYC).", "PBEsol bands of a bulk crystal, in VASP (1 atoms): 65 s on 16 vCPUs (AMD EPYC).", "RPBE relaxation of a bulk crystal, in VASP, 2 runs (1 atoms): 6 to 8 s each on 16 vCPUs (AMD EPYC).", "RPBE bands of a bulk crystal, in VASP (1 atoms): 56 s on 16 vCPUs (AMD EPYC).", "PBEsol relaxation of a wire, in VASP, 2 runs (85 atoms): 1,409 to 1,856 s each on 32 vCPUs (AMD EPYC).", "r²SCAN relaxation of a wire, in VASP (85 atoms): 1,830 s on 32 vCPUs (AMD EPYC).", "r²SCAN single point of a wire, in VASP, 2 runs (85 atoms): 1,608 to 1,735 s each on 32 vCPUs (AMD EPYC, Intel Xeon).", "r²SCAN bands of a wire, in VASP (85 atoms): 9,648 s on 32 vCPUs (AMD EPYC).", "r²SCAN single point of a bulk crystal, in VASP (1 atoms): 54 s on 16 vCPUs (AMD EPYC).", "PBEsol bands of a wire, in VASP (85 atoms): 5,751 s on 32 vCPUs (AMD EPYC).", "PBEsol single point of a bulk crystal, in VASP (1 atoms): 13 s on 16 vCPUs (AMD EPYC).", "RPBE bands of a wire, in VASP (85 atoms): 5,240 s on 32 vCPUs (AMD EPYC).", "RPBE single point of a bulk crystal, in VASP (1 atoms): 50 s on 16 vCPUs (AMD EPYC)."]}